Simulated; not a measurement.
{"series": "A metal's adatom takes a ligand from the terrace and desorbs (the metal and its face: Al on RuAl(110); the element that it takes: Cl; the atoms of that element that it already has: 1; its other ligands, which are O atoms: 0)", "what_changes": "the atoms of that element on the cell's terrace", "about": "These values are gathered from the members' own records, and the series may have further members that aren't given here. A pair of members is compared in the methods that have both. The methods disagree on it if two put it in opposite orders, each by more than any stated margin, and it's otherwise too close to tell if one is within that margin. Signs are counted likewise. A percentage is null where the mean size is within the margin. Agreement between methods doesn't show that they're right.", "quantities": [{"quantity": "the barrier to the ligand's uptake, from the lowest earlier minimum, in eV", "methods_and_checks": ["Plane-wave PAW DFT on slabs in the DFT code, with no zero-point terms. A learned potential proposed the structures, r²SCAN+rVV10 converged them, and any other method is a single point on those. This sort of step hasn't been checked against measurements. In a related check of 14 measured bonds of H, O, Cl and I atoms to metals, r²SCAN+rVV10 overbound by a mean 12% (28% in the four with a halogen), where RPBE erred by 5%. RPBE has no dispersion term, so can put a state that dispersion binds, as it does a large adsorbed molecule, far too high. The methods' agreement is therefore also counted without it. Each member's path starts from just one arrangement. So a difference of several tenths of an eV, or as much as a barrier itself, may only reflect the side from which the ligand comes, or a missed path."], "members": [{"member": "1", "note": "Its own record lists a doubt.", "r²SCAN+rVV10": 0.41, "rev-vdW-DF2": 0.4, "RPBE": 0.31}, {"member": "4", "note": "Its own record lists a doubt. It counts from a form of the surface 0.12 eV below the prepared one.", "r²SCAN+rVV10": 0.35, "rev-vdW-DF2": 0.28, "RPBE": 0.19}, {"member": "6", "note": "Its own record lists a doubt.", "r²SCAN+rVV10": 0.29, "rev-vdW-DF2": 0.22, "RPBE": 0.13}], "agreement": {"margin": 0.03, "all methods but RPBE": {"on_each_member's_sign": {"agree": 3, "disagree": 0}, "on_each_pair's_order": {"agree": 3, "disagree": 0}}, "all methods": {"on_each_member's_sign": {"agree": 3, "disagree": 0}, "on_each_pair's_order": {"agree": 3, "disagree": 0}}, "rev-vdW-DF2 against r²SCAN+rVV10": {"on_each_member's_sign": {"agree": 3, "disagree": 0}, "on_each_pair's_order": {"agree": 3, "disagree": 0}, "mean_difference": -0.05, "mean_absolute_difference_as_percent_of_the_mean_size": 14.3, "mean_absolute_difference_in_changes_between_members_as_percent_of_their_mean_size": 50.0}, "RPBE against r²SCAN+rVV10": {"on_each_member's_sign": {"agree": 3, "disagree": 0}, "on_each_pair's_order": {"agree": 3, "disagree": 0}, "mean_difference": -0.14, "mean_absolute_difference_as_percent_of_the_mean_size": 40.0, "mean_absolute_difference_in_changes_between_members_as_percent_of_their_mean_size": 50.0}}}, {"quantity": "the reaction energy of the ligand's uptake, to the lowest adsorbed product found, in eV", "methods_and_checks": ["Plane-wave PAW DFT on slabs in the DFT code, with no zero-point terms. A learned potential proposed the structures, r²SCAN+rVV10 converged them, and any other method is a single point on those. This sort of step hasn't been checked against measurements. In a related check of 14 measured bonds of H, O, Cl and I atoms to metals, r²SCAN+rVV10 overbound by a mean 12% (28% in the four with a halogen), where RPBE erred by 5%. RPBE has no dispersion term, so can put a state that dispersion binds, as it does a large adsorbed molecule, far too high. The methods' agreement is therefore also counted without it."], "members": [{"member": "1", "note": "Its own record lists a doubt.", "r²SCAN+rVV10": 0.27, "rev-vdW-DF2": 0.27, "RPBE": 0.12}, {"member": "4", "note": "Its own record lists a doubt. It counts from a form of the surface 0.12 eV below the prepared one.", "r²SCAN+rVV10": 0.27, "RPBE": 0.1}, {"member": "6", "note": "Its own record lists a doubt.", "r²SCAN+rVV10": 0.19, "rev-vdW-DF2": 0.1, "RPBE": -0.02}]}, {"quantity": "the desorption energy of the lowest adsorbed product found, in eV", "methods_and_checks": ["Plane-wave PAW DFT on slabs in the DFT code, with no zero-point terms. A learned potential proposed the structures, r²SCAN+rVV10 converged them, and any other method is a single point on those. This sort of step hasn't been checked against measurements. In a related check of 14 measured bonds of H, O, Cl and I atoms to metals, r²SCAN+rVV10 overbound by a mean 12% (28% in the four with a halogen), where RPBE erred by 5%. RPBE has no dispersion term, so can put a state that dispersion binds, as it does a large adsorbed molecule, far too high. The methods' agreement is therefore also counted without it."], "members": [{"member": "1", "note": "Its own record lists a doubt.", "r²SCAN+rVV10": 3.68, "rev-vdW-DF2": 3.41, "RPBE": 2.67}, {"member": "4", "note": "Its own record lists a doubt.", "r²SCAN+rVV10": 3.82, "rev-vdW-DF2": 3.51, "RPBE": 2.65}, {"member": "6", "note": "Its own record lists a doubt.", "r²SCAN+rVV10": 3.8, "rev-vdW-DF2": 3.51, "RPBE": 2.53}], "agreement": {"margin": 0.03, "all methods but RPBE": {"on_each_member's_sign": {"agree": 3, "disagree": 0}, "on_each_pair's_order": {"agree": 2, "disagree": 0, "too_close_to_tell": 1}}, "all methods": {"on_each_member's_sign": {"agree": 3, "disagree": 0}, "on_each_pair's_order": {"agree": 0, "disagree": 1, "too_close_to_tell": 2}}, "rev-vdW-DF2 against r²SCAN+rVV10": {"on_each_member's_sign": {"agree": 3, "disagree": 0}, "on_each_pair's_order": {"agree": 2, "disagree": 0, "too_close_to_tell": 1}, "mean_difference": -0.29, "mean_absolute_difference_as_percent_of_the_mean_size": 7.7, "mean_absolute_difference_in_changes_between_members_as_percent_of_their_mean_size": 28.6}, "RPBE against r²SCAN+rVV10": {"on_each_member's_sign": {"agree": 3, "disagree": 0}, "on_each_pair's_order": {"agree": 0, "disagree": 1, "too_close_to_tell": 2}, "mean_difference": -1.15, "mean_absolute_difference_as_percent_of_the_mean_size": 30.5, "mean_absolute_difference_in_changes_between_members_as_percent_of_their_mean_size": 185.7}}}, {"quantity": "the reaction energy, to the product in the gas, in eV", "methods_and_checks": ["Plane-wave PAW DFT on slabs in the DFT code, with no zero-point terms. A learned potential proposed the structures, r²SCAN+rVV10 converged them, and any other method is a single point on those. This sort of step hasn't been checked against measurements. In a related check of 14 measured bonds of H, O, Cl and I atoms to metals, r²SCAN+rVV10 overbound by a mean 12% (28% in the four with a halogen), where RPBE erred by 5%. RPBE has no dispersion term, so can put a state that dispersion binds, as it does a large adsorbed molecule, far too high. The methods' agreement is therefore also counted without it."], "members": [{"member": "1", "note": "Its own record lists a doubt.", "r²SCAN+rVV10": 3.95, "rev-vdW-DF2": 3.68, "RPBE": 2.78}, {"member": "4", "note": "Its own record lists a doubt. It counts from a form of the surface 0.12 eV below the prepared one.", "r²SCAN+rVV10": 4.09, "rev-vdW-DF2": 3.74, "RPBE": 2.75}, {"member": "6", "note": "Its own record lists a doubt.", "r²SCAN+rVV10": 3.98, "rev-vdW-DF2": 3.61, "RPBE": 2.51}], "agreement": {"margin": 0.03, "all methods but RPBE": {"on_each_member's_sign": {"agree": 3, "disagree": 0}, "on_each_pair's_order": {"agree": 2, "disagree": 0, "too_close_to_tell": 1}}, "all methods": {"on_each_member's_sign": {"agree": 3, "disagree": 0}, "on_each_pair's_order": {"agree": 1, "disagree": 0, "too_close_to_tell": 2}}, "rev-vdW-DF2 against r²SCAN+rVV10": {"on_each_member's_sign": {"agree": 3, "disagree": 0}, "on_each_pair's_order": {"agree": 2, "disagree": 0, "too_close_to_tell": 1}, "mean_difference": -0.33, "mean_absolute_difference_as_percent_of_the_mean_size": 8.2, "mean_absolute_difference_in_changes_between_members_as_percent_of_their_mean_size": 71.4}, "RPBE against r²SCAN+rVV10": {"on_each_member's_sign": {"agree": 3, "disagree": 0}, "on_each_pair's_order": {"agree": 1, "disagree": 0, "too_close_to_tell": 2}, "mean_difference": -1.33, "mean_absolute_difference_as_percent_of_the_mean_size": 33.1, "mean_absolute_difference_in_changes_between_members_as_percent_of_their_mean_size": 214.3}}}]}